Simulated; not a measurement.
{"formula": "CsRbGeSe2S", "space_group": "C2/m", "property": "orbital make-up of the electronic states", "method": {"name": "r²SCAN+rVV10, with Löwdin's projections of the states", "program": "our DFT code", "known_error": "In our tests on 61 crystals, our DFT code and VASP agreed within 0.05 eV on a centre and 1 point on a share nine times in ten, but another choice of orbitals often changes a share by 10 to 60% of itself, and typically moves a centre by 0.1 eV, or by 0.3 for an early metal's d and 0.7 for a metal's p."}, "notes": ["Our DFT code projects the states on free atoms' orbitals, made orthogonal by Löwdin's method, and our own script averages over energy, so counts and shares are approximate.", "A shell's centre is the mean energy of the middle 80% of its filled states, over all its element's atoms, and its marks are the means around their 10% and 90% points. Its count includes its share of the bonds, so a formally empty shell has one too.", "Energies are from the valence-band top, and states are counted down to −17 eV. A shell may have gaps between its marks, so its centre is a mean and needn't be a level. Weight in a distant band can pull a mark far out, and the centre too.", "The shares of the highest filled and the lowest empty state are means over any states that are degenerate with them. Those within 0.3 eV can differ, since a flatter band nearby can outweigh that state.", "The rest of the states lies in shells that aren't named, such as most elements' outer s, or in no orbital, as between the atoms. Most metals' empty p shells aren't projected on, so their neighbours' counts and shares take in part of that weight.", "The empty d shell of Cs isn't projected on, so the other atoms' shares take in part of that weight.", "These states are calculated without spin–orbit coupling, which would split Cs 5p, Rb 4p and Se 4p.", "The remaining notes are on the crystal's structure and ground state.", "The gap in r²SCAN+rVV10 is typically 20 to 30% too narrow, by our tests."], "values": {"filled_shells": {"Cs 5p": {"electrons_per_atom": 6.0, "centre_eV": -7.66, "lower_mark_eV": -7.8, "upper_mark_eV": -7.4}, "Rb 4p": {"electrons_per_atom": 6.0, "centre_eV": -10.16, "lower_mark_eV": -10.3, "upper_mark_eV": -10.1}, "Ge 4s": {"electrons_per_atom": 1.2, "centre_eV": -9.25, "lower_mark_eV": -13.8, "upper_mark_eV": -6.4}, "Ge 4p": {"electrons_per_atom": 2.3, "centre_eV": null, "lower_mark_eV": null, "upper_mark_eV": -2.3}, "Se 4p": {"electrons_per_atom": 4.7, "centre_eV": -1.45, "lower_mark_eV": -4.7, "upper_mark_eV": -0.2}, "S 3p": {"electrons_per_atom": 4.9, "centre_eV": -1.37, "lower_mark_eV": -4.3, "upper_mark_eV": -0.4}}, "shares_within_0.3_eV_of_the_valence_band_top_percent": {"Se 4p": 83, "S 3p": 14, "the rest": 3}, "shares_within_0.3_eV_of_the_conduction_band_bottom_percent": {"Se 4p": 39, "Ge 4s": 28, "Ge 4p": 11, "S 3p": 8, "the rest": 15}, "shares_of_the_highest_filled_state_percent": {"Se 4p": 98, "the rest": 1}, "shares_of_the_lowest_empty_state_percent": {"Se 4p": 36, "Ge 4s": 27, "Ge 4p": 12, "S 3p": 5, "the rest": 20}}, "structure": {"cell": {"a": 13.741, "b": 7.157, "c": 10.031, "beta": 124.98}, "sites": [["Cs", "4i", 0.201, 0, 0.8285], ["Rb", "4i", 0.4209, 0, 0.6331], ["Ge", "4i", 0.124, 0, 0.19], ["Se", "4g", 0, 0.2487, 0], ["Se", "4i", 0.1161, 0, 0.4123], ["S", "4i", 0.2981, 0, 0.2359]], "relaxed_in": "r²SCAN+rVV10", "starting_structure": "a calculated one from the Open Quantum Materials Database"}, "ground_state": {"method": "r²SCAN+rVV10", "program": "our DFT code", "energy_above_hull_meV_per_atom": 0, "magnetic_order": "none"}, "notes_on_the_results": {"notes": ["Part of Ge 4p lies far down, among the s bands, which pull its lower mark down to −12.1 eV, and can pull its centre too, which comes out at −5.28 eV, so neither is given as a value.", "The highest energy at which Cs 5p holds most of the states is −7.48 eV, and the next band begins 0.25 eV above that. The highest energy at which Rb 4p holds most of the states is −10.03 eV, and the next band begins 2.10 eV above that."]}, "run_times": {"this_property": ["Our DFT code, r²SCAN+rVV10 single point with density of states (12 atoms, 4×4×4 k-mesh, 9×9×9 k-mesh for the density of states): 90 s on 16 vCPUs (Intel Xeon)."]}}